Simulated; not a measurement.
{"series": "Rh(Me-amd)(CO)2* + H* → Rh(CO)2* + HMe-amd* (HMe-amd is N,N'-dimethylacetamidine, C4H10N2) (Me-amd is N,N'-dimethylacetamidinate, C4H9N2), on the clean faces of conductors", "what_changes": "the face", "about": "These values are gathered from the members' own records, and the series may have further members that aren't given here. A pair of members is compared in the methods that have both. The methods disagree on it if two put it in opposite orders, each by more than any stated margin, and it's otherwise too close to tell if one is within that margin. Signs are counted likewise. A percentage is null where the mean size is within the margin. Agreement between methods doesn't show that they're right.", "quantities": [{"quantity": "the reaction's energy, in eV", "methods_and_checks": ["Plane-wave PAW DFT. rev-vdW-DF2 made the structures and vibrations, from starts that learned potentials proposed, and r²SCAN+rVV10, optB88-vdW and RPBE are single points on those structures. optB88-vdW is close kin to rev-vdW-DF2, so their agreement shows little, and RPBE has no dispersion, so it binds large fragments too weakly. A star marks what is adsorbed. Each fragment is alone in its cell on a clean face, where a film that grows is crowded and rough. Energies are electronic, with no zero-point energy unless they say so. Against 9 binding energies of H, O and small molecules on Ru, Rh and Ir, derived from measurements, the mean absolute error was 0.33 eV (29% of the mean size) in rev-vdW-DF2, 0.49 (43%) in r²SCAN+rVV10, 0.33 (29%) in optB88-vdW and 0.29 (25%) in RPBE. In rev-vdW-DF2, all of them were too strong. RPBE's error is mostly that of NH₃ and two alkanes, which it binds too weakly or not at all. In rev-vdW-DF2, 7 differences between them of over 0.2 eV (0.61 on average) were 25% off, and 100% had the right sign. So rev-vdW-DF2 missed our pass mark (0.2 eV and 25%, with differences under 50% off and 85% right in sign). Trends between faces are barely tested. No measured case had a halogen, a precursor or a large ligand, or was on Mo or a compound. In all 26 whole reactions that were checked against tabulated enthalpies (of metal halides, carbonyls and RuO₄), all four methods put the way from the gaseous precursor to the film too far uphill, by a mean 1.6 to 1.9 eV a molecule (47% to 57% of the mean size). Their spread doesn't show this error, and how it's shared among the steps is unknown."], "members": [{"member": "MnP-type RhSi(011)", "rev-vdW-DF2": -0.55, "r²SCAN+rVV10": -0.52, "optB88-vdW": -0.51, "RPBE": -0.9}, {"member": "Rh(111)", "note": "Rh(Me-amd)(CO)2* has a ligand that touches its Rh only by another atom than the usual C, which is 2.60 Å away. Rh(CO)2* has a ligand that touches its Rh only by another atom than the usual C, which is 2.59 Å away.", "r²SCAN+rVV10": -0.04, "optB88-vdW": -0.01, "RPBE": 0.04}, {"member": "RhAl(110)", "rev-vdW-DF2": -0.24, "r²SCAN+rVV10": -0.18, "optB88-vdW": -0.24, "RPBE": -0.04}]}, {"quantity": "the barrier, as the rise from the reactants to the highest of them, the top and the products, in eV", "methods_and_checks": ["Plane-wave PAW DFT. rev-vdW-DF2 made the structures and vibrations, from starts that learned potentials proposed, and r²SCAN+rVV10, optB88-vdW and RPBE are single points on those structures. optB88-vdW is close kin to rev-vdW-DF2, so their agreement shows little, and RPBE has no dispersion, so it binds large fragments too weakly. A star marks what is adsorbed. Each fragment is alone in its cell on a clean face, where a film that grows is crowded and rough. Energies are electronic, with no zero-point energy unless they say so. Against 15 barriers of small molecules on Ru, Rh, Ir and NiAl, derived from measurements (three are those of functionals that match molecular beams, one of them RPBE), the mean absolute error was 0.41 eV (46% of the mean size) in rev-vdW-DF2, 0.50 (55%) in r²SCAN+rVV10, 0.35 (39%) in optB88-vdW and 0.16 (18%) in RPBE. On average rev-vdW-DF2 put the 7 from the gas 0.56 eV (77%) too low, the 5 splittings on the surface 0.29 eV (31%) too low and the 3 recombinations 0.28 eV (22%) too high. In rev-vdW-DF2, 29 differences between them of over 0.2 eV (0.87 on average) were 58% off, and 86% had the right sign. So rev-vdW-DF2 missed our pass mark (0.2 eV and 25%, with differences under 50% off and 85% right in sign). RPBE met it. Trends between faces are barely tested. No measured case had a halogen, a precursor or a large ligand, or was on Mo or a silicide. In all 26 whole reactions that were checked against tabulated enthalpies (of metal halides, carbonyls and RuO₄), all four methods put the way from the gaseous precursor to the film too far uphill, by a mean 1.6 to 1.9 eV a molecule (47% to 57% of the mean size). Their spread doesn't show this error, and how it's shared among the steps is unknown."], "members": [{"member": "MnP-type RhSi(011)", "rev-vdW-DF2": 0.51, "r²SCAN+rVV10": 0.54, "optB88-vdW": 0.62, "RPBE": 0.53}, {"member": "Rh(111)", "note": "Rh(Me-amd)(CO)2* has a ligand that touches its Rh only by another atom than the usual C, which is 2.60 Å away. Rh(CO)2* has a ligand that touches its Rh only by another atom than the usual C, which is 2.59 Å away.", "rev-vdW-DF2": 0.87, "r²SCAN+rVV10": 0.99, "optB88-vdW": 0.83, "RPBE": 0.7}, {"member": "RhAl(110)", "rev-vdW-DF2": 1.17, "r²SCAN+rVV10": 1.29, "optB88-vdW": 1.18, "RPBE": 1.06}], "agreement": {"all methods but RPBE": {"on_each_member's_sign": {"agree": 3, "disagree": 0}, "on_each_pair's_order": {"agree": 3, "disagree": 0}}, "all methods": {"on_each_member's_sign": {"agree": 3, "disagree": 0}, "on_each_pair's_order": {"agree": 3, "disagree": 0}}, "r²SCAN+rVV10 against rev-vdW-DF2": {"on_each_member's_sign": {"agree": 3, "disagree": 0}, "on_each_pair's_order": {"agree": 3, "disagree": 0}, "mean_difference": 0.09, "mean_absolute_difference_as_percent_of_the_mean_size": 10.6, "mean_absolute_difference_in_changes_between_members_as_percent_of_their_mean_size": 13.6}, "optB88-vdW against rev-vdW-DF2": {"on_each_member's_sign": {"agree": 3, "disagree": 0}, "on_each_pair's_order": {"agree": 3, "disagree": 0}, "mean_difference": 0.0267, "mean_absolute_difference_as_percent_of_the_mean_size": 6.3, "mean_absolute_difference_in_changes_between_members_as_percent_of_their_mean_size": 22.7}, "RPBE against rev-vdW-DF2": {"on_each_member's_sign": {"agree": 3, "disagree": 0}, "on_each_pair's_order": {"agree": 3, "disagree": 0}, "mean_difference": -0.0867, "mean_absolute_difference_as_percent_of_the_mean_size": 11.8, "mean_absolute_difference_in_changes_between_members_as_percent_of_their_mean_size": 28.8}}}]}